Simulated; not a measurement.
{"formula": "Ti3Zn4Al2", "space_group": "C2/m", "property": "optical response and colour of a metal", "method": {"name": "r²SCAN", "program": "dft", "known_error": "In our tests on 21 metals, its reflectance near 633 nm missed the measured one by 4 percentage points in the median, but by 19 to 28 in copper, TiN and AuAl₂, and in an earlier test by 38 in VN."}, "notes": ["The spectrum is that of independent particles, without local fields or spin–orbit coupling. The free electrons' damping isn't calculated, but taken as 0.1 eV. The transitions between bands are smeared by 0.1 eV, and their lifetimes, which would smooth peaks and dips, are left out.", "A reflectance is a flat surface's at normal incidence, and the colour is that of its mirror reflection in daylight. They and ε are means over polarisations. The film is free-standing and has that mean ε, and the sunlight is AM1.5G. The sphere is far smaller than the wavelength, and a value for a range is a mean over photon energy.", "The lowest plasmon is taken as the first energy at which ε₁ rises through zero with an ε₂ under 2, or under 5 if that zero is sharp. The strongest peak of energy loss can lie far higher. Over 8 eV ε₁ often grazes zero, so the plasmon can be many eV wide, and another zero could have counted. Its energy hasn't been tested against measurement."], "values": {"unscreened_plasma_energy_of_free_electrons_eV": 3.32, "least_unscreened_plasma_energy_over_polarisations_eV": 2.39, "polarisation_of_plasmon_and_onset": "in the direction in which the crystal conducts best", "lowest_plasmon_eV": 15.87, "interband_onset_eV": null, "reflectance_percent": {"450 nm": 39, "550 nm": 43, "633 nm": 48, "650 nm": 49}, "permittivity_at_633_nm": {"ε1": 1.5, "ε2": 16}, "interband_ε2": {"0.5 eV": 33, "0.75 eV": 34, "1 eV": 37, "1.25 eV": 26, "1.5 eV": 21, "2 eV": 15, "3 eV": 11, "5 eV": 23}, "colour_CIELAB": {"L*": 72, "a*": 3, "b*": 5, "C*": 6}, "sunlight_absorbed_by_an_opaque_piece_percent": 48, "daylight_through_a_10_nm_film_percent": 33, "width_of_hyperbolic_range_eV": 0.0, "absorption_of_a_small_sphere_in_water_um2_per_um3": {"400 to 700 nm": 16, "700 to 1350 nm": 5.9}, "mean_interband_ε2_from_800_to_2500_nm": 30}, "structure": {"cell": {"a": 9.393, "b": 4.242, "c": 7.905, "beta": 119.75}, "sites": [["Ti", "2a", 0, 0, 0], ["Ti", "4i", 0.3331, 0, 0.3336], ["Zn", "4i", 0.0555, 0, 0.3911], ["Zn", "4i", 0.2775, 0, 0.947], ["Al", "4i", 0.3895, 0, 0.7235]], "relaxed_in": "r²SCAN", "starting_structure": "a calculated one from the Alexandria database"}, "ground_state": {"method": "r²SCAN", "program": "dft", "energy_above_hull_meV_per_atom": 36, "magnetic_order": "none"}, "notes_on_the_results": {"notes": ["The free electrons' plasma energy is 3.32 eV (4.6 at 52° from a, 2.4 at 22° from c and 2.4 along b). The plasmon is given for light polarised in the direction in which the crystal conducts best. That polarisation's ε₁ first rises through zero at 2.12 eV, but with an ε₂ of 11 that is too damped to count as a plasmon. The lowest zero that is sharp, or has little loss, is the plasmon at 15.87 eV.", "Up to 8 eV, the mean ε₂ of the transitions between bands has a local peak of 24 at 4.9 eV. For light polarised in the direction in which the crystal conducts best, the ε₂ of the transitions between bands is already over 1 at 0.3 eV, the lowest energy that is looked at, so no onset is given. A clear window, in which it stays under 1 just above the plasmon, is looked for only where the plasmon lies under 5 eV.", "At 633 nm, by axis, ε is −0.97 + 12i at 48° from a, 2.6 + 17i at 18° from c and 2.8 + 17i along b.", "Between 0.5 and 5 eV, a small sphere of it in water absorbs with its most prominent peak at 3.60 eV, where its cross-section for each volume is 22 μm² per μm³ and ε is 3.4 + 11i for the polarisation that absorbs most. By 5 eV that cross-section has risen further, to 27. The sphere's plasmon needs ε₁ near −3.5 and a small ε₂.", "From 0.37 eV to 2.12 eV, ε₁ is negative for one polarisation and positive for another, and that is the widest of several such stretches. But to count as hyperbolic it has to be larger in size than ε₂ in both, and no such range is 0.05 eV wide. Within that stretch it comes nearest at 0.67 eV, where ε is −27 + 37i at 51° from a and 21 + 36i at 21° from c."]}, "run_times": {"this_property": ["r²SCAN single point with independent-particle optics (9 atoms, 480 k-points, 240-point k-mesh for the optics, 103 bands, k·p interpolation between the k-points): 1.9 min on 4 vCPUs (AMD EPYC)."]}}